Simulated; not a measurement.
{"formula": "Zr5Sn3", "space_group": "P6_3/mcm", "property": "a calculation that gave no result", "of": "the formation energy and the cohesive energy", "method": {"name": "the RPA on formation and cohesion, starting from the crystal as relaxed in r²SCAN", "program": "VASP 6.6.1", "in_general": "Exact exchange plus correlation in the random-phase approximation (RPA), on r²SCAN's orbitals, for the relaxed crystal, its elements and most free atoms, without vibrations. It takes metals and magnets. In our tests it missed 41 measured formation enthalpies by 0.05 eV per atom on average, and r²SCAN by 0.07. Twelve light insulators' cohesive energies were 0.1 to 0.4 eV per atom below the measurements in Goldzak et al. (2022). VASP gives the exchange and correlation energies. In a second check, our DFT code repeats them for the crystal and most elements, but no free atom. Our own scripts combine and extrapolate runs with several cutoffs, k-meshes, boxes and frozen cores."}, "notes": ["Its times may leave out other runs that it had begun."], "structure": {"cell": {"a": 8.521, "c": 5.795}, "sites": [["Zr", "4d", "1/3", "2/3", 0], ["Zr", "6g", 0.2484, 0, 0.25], ["Sn", "6g", 0.6089, 0, 0.25]], "relaxed_in": "r²SCAN", "starting_structure": "a calculated one from the Materials Project"}, "notes_on_the_results": {"notes": ["It was stopped before it finished."]}, "run_times": {"this_calculation": ["Choice of k-meshes: 1 s on 4 vCPUs (Intel Xeon).", "VASP, r²SCAN ground state (16 atoms, 12×12×12 k-mesh): 27 min on 16 vCPUs (AMD EPYC).", "VASP, RPA@r²SCAN total energy with its ground state, unfinished (16 atoms, 2×2×2 k-mesh, 460 eV cutoff, all bands, 307 eV response cutoff): 20 h on 32 vCPUs (AMD EPYC).", "Together these used 647 vCPU-hours."]}}